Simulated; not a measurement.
{"formula": "TiV2Ga3", "space_group": "Cmmm", "property": "magnetic moments under pressure", "method": {"name": "r²SCAN, from cells of slightly less and more volume with the shape and atoms relaxed, at 0 K", "program": "dft", "known_error": "In our tests of r²SCAN on three strongly magnetic metals, the net moment's fall with pressure was within 12% of the measured one in two of them, but three times too small in YFe₂, and in 29 crystals whose d ln m/d ln V was 1 or more, another meta-GGA found no magnetic order in half, and typically differed by a factor of two in the rest."}, "notes": ["r²SCAN can give V, Cr or Mn moments that are too large, or that the real metal lacks, and may then make it far too soft. In one test, on ten metals in which a third or more of the atoms were of those elements and had at least 1 μB, three bulk moduli were 24 to 43% below the measured ones, and the rest within 18%.", "The remaining notes are on the crystal's structure and ground state.", "r²SCAN's large moments on V made several metals' volumes over 5% too large in our tests."], "caution": "The crystal's structure or ground state is in some doubt; see the notes after the results.", "structure": {"cell": {"a": 3.891, "b": 11.53, "c": 3.925}, "sites": [["Ti", "2a", 0, 0, 0], ["V", "4i", 0, 0.3266, 0], ["Ga", "2c", 0.5, 0, 0.5], ["Ga", "4j", 0, 0.1664, 0.5]], "relaxed_in": "r²SCAN", "starting_structure": "a calculated one from the Alexandria database"}, "values": {"log_moment_slope_with_log_volume": 2.35, "hydrostatic_bulk_modulus_GPa": 121}, "ground_state": {"method": "r²SCAN", "program": "dft", "energy_above_hull_meV_per_atom": 0, "magnetic_order": "antiferromagnetic"}, "notes_on_the_results": {"notes": ["With 2% less and more volume (steps of 0.02 in ln V), and the shape and atoms relaxed, in the same magnetic order, the pressure changes by +2.54 and −2.31 GPa, which is a bulk modulus of 121 GPa. Each 1% of volume changes a by 0.39%, b by 0.35% and c by 0.26%.", "The integral of the spin density's size, which is 0.79 μB per atom, changes by −4.74% when squeezed and by +4.67% when stretched, so d ln m/d ln V is 2.35.", "The remaining notes are on the crystal's structure and ground state.", "Only some starts reach its moments, and DFT often gives such a metal moments that the real one lacks, so this one's may not be real."]}, "run_times": {"this_property": ["r²SCAN relaxation in a fixed cell, 6 runs (12 atoms, 540 k-points, spin-polarised): from 24 s (2 steps) to 43 s (4 steps) on 16 vCPUs (Intel Xeon), summing to 3.6 min."]}}